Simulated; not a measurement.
{"what": "The passage of one Re atom through monolayer 1H-WS₂ with a vacancy of one W and all its six S neighbours.", "series": ["Metals through monolayer 1H-WS₂ with a vacancy of one W and all its six S neighbours (the metal changes)", "Re through openings in monolayer 1H-WS₂ (the opening changes)"], "method": "Plane-wave PAW DFT in our DFT code, with a smooth cutoff about 420 eV, Gaussian smearing of 0.01 eV, a dipole correction and a search for lower electronic states at each minimum and top. Structures, and every value that names no other method, are from r²SCAN+rVV10 on Γ alone, at its own lattice constant. The values of HSE06+rVV10, rev-vdW-DF2, RPBE are single points at those structures, and not their own minima or saddles. HSE06's rVV10 has our DFT code's own fitted damping. RPBE has no dispersion. Each value under energies includes the change that r²SCAN+rVV10 gave on a Γ-centred 3×3 k-mesh. The periodic cell is neutral, with one guest, and the sheet free-standing, with no substrate, metal film or field. Energies are static, with no zero-point or thermal terms, and with collinear spin and no spin–orbit coupling.", "search": "The learned potential PET-MAD-S 1.6 proposed the structures: it dropped the atom on up to ten spots of each face (or of one, where they're alike) and put it at 16 random places in the sheet, all within 3.8 Å of the defect's middle, and relaxed 1 way through, of which 1 had its minima relaxed in DFT. The minima and tops given here were then relaxed in r²SCAN+rVV10, with every atom free and the cell fixed, the tops by a climbing elastic band. The atom was also dropped into the widest channel in r²SCAN+rVV10 itself. The path is the lowest over all those hops, which may be joined through copies by symmetry. Hops that looked far lower than the highest weren't climbed. No path was tried on which the atom stays behind in place of one of the sheet's, so a lower route may exist.", "lab_check": "The barriers are unchecked, as we found no measured one for a metal's passage through a known opening. Against related measurements, mostly on supported sheets or bulk crystals, r²SCAN+rVV10 missed two of our marks. Taking a top under the free atom's energy plus 0.3 eV as passable, it gave 4 of 5 reported outcomes (3 of them inferred with DFT's help), but not the only one that was blocked, Au at bilayer silica. For K on graphene it gave a binding 46% (0.46 eV) stronger, and a height just over 7% lower, than those on graphite, against marks of 25% and 7%. It met our marks on 6 bond lengths in graphene's holes (1.2% off on average; 4 are EXAFS fits of N-doped carbon powders) and on adatoms' sites and magnetism (5 of 6 right, but not Co's site).", "known_errors": "The search can miss a lower path or minimum. A second one, with other random starts and twice the effort, moved 5 of 58 random cases' barriers by over 0.1 eV: one down by 0.4 eV (53%), and four up by 8 to 14%. Another learned potential led DFT to a barrier over 0.1 eV lower in 2 of 27 (by 4 to 5%), and to such a deeper minimum in 1 of 28 (by 7% of its binding). Cells about twice as large moved 10 barriers by 0.05 eV on average (1.5% of their mean, but 45% of the smallest), and their binding energies by up to 7%, though the cases that depend most on the k-mesh weren't among them. In 4 cases VASP, on the same structures, differed by up to 0.02 eV in the barrier (at most 8%) and up to 0.13 eV in the binding energy (29% of that one).", "definitions": "A minimum counts if the guest has pulled none of the sheet's atoms from its place and lies within 4.6 Å of the defect's axis, or else only where no other was found. A landing is the lowest such one that an atom dropped from that side relaxed into, which can lie within the sheet, or at which the proposed paths stopped at over 2.1 Å from the middle on that side, if the way from there has the same top. A barrier is the path's top over that landing, so it leaves out the energy to get away again afterwards. The binding energy is the free atom's and the empty sheet's, less that of the deepest minimum that counts, which needn't lie on the path. A height is over the sheet's middle plane, as that lies about the atom. The solid metal is hcp Re.", "empty_sheet": {"cell": "W26S48", "unstrained_lattice_constant_A": 3.17, "faces_are_alike": true, "widest_straight_channel_radius_to_the_nuclei_A": 3.11, "cell_moment_muB": {"r²SCAN+rVV10": 4.0, "HSE06+rVV10": 4.0, "rev-vdW-DF2": 2.0, "RPBE": 4.0}, "highest_filled_and_lowest_empty_level_from_the_upper_vacuum_eV": {"r²SCAN+rVV10": [-5.6, -5.21], "HSE06+rVV10": [-5.9, -5.0]}, "about": "This is the lowest form that was found from starts near the plain cut. One whose atoms have hopped to other sites could be lower.", "largest_move_as_the_opening_relaxed_A": 0.34}, "free_atom_moment_muB": {"r²SCAN+rVV10": 5.0, "HSE06+rVV10": 5.0, "rev-vdW-DF2": 5.0, "RPBE": 5.0}, "outcome": "From above the atom relaxes as far as it does from below, so no barrier was found on the way in. What holds it back is the depth of its minimum. In r²SCAN+rVV10 the opening holds the atom 7.4 eV more tightly than the perfect sheet does, so getting away costs more than passing.", "energies": {"barrier_from_above_eV": {"r²SCAN+rVV10": 0.0}, "binding_energy_eV": {"r²SCAN+rVV10": 8.54, "HSE06+rVV10": 8.1, "rev-vdW-DF2": 8.77, "RPBE": 7.95}, "deepest_minimum_over_the_solid_metal_eV": {"r²SCAN+rVV10": -0.58}, "deepest_minimum_over_an_adatom_on_the_perfect_sheet_eV": {"r²SCAN+rVV10": -7.39, "HSE06+rVV10": -7.27, "rev-vdW-DF2": -7.42, "RPBE": -7.51}}, "agreement": {"binding_energy": "The 4 functionals span 0.82 eV (10% of r²SCAN+rVV10's value), and agree on the sign."}, "landing_from_above": {"height_A": 0.0, "nearest_neighbours_A": {"W": [2.92, 2.92, 2.92, 2.92, 2.92, 2.92]}, "guest_hirshfeld_moment_muB": 1.84, "guest_bader_charge_e": -0.15, "largest_move_of_a_sheet_atom_A": 0.25, "cell_moment_muB": {"r²SCAN+rVV10": 1.0, "HSE06+rVV10": 1.0, "rev-vdW-DF2": 1.0, "RPBE": 1.0}, "highest_filled_and_lowest_empty_level_from_the_upper_vacuum_eV": {"r²SCAN+rVV10": [-5.76, -5.26], "HSE06+rVV10": [-6.01, -5.2]}}, "structures": {"about": "Cartesian positions in Å, from r²SCAN+rVV10, of the guest and of 24 of the sheet's atoms about its way.", "cell": [[14.265, 8.236, 0.0], [-14.265, 8.236, 0.0], [0.0, 0.0, 17.0]], "empty": ["W 3.11 -0.20 0.00", "S 4.69 -0.93 1.57", "S 4.69 -0.93 -1.57", "S -2.88 1.66 1.50", "S -2.88 1.66 -1.50", "W -1.35 2.82 0.00", "S -1.54 4.54 1.58", "S -1.54 4.54 -1.58", "W 1.37 2.82 0.00", "S 2.90 1.68 1.51", "S 2.90 1.68 -1.51", "S 1.55 4.55 1.58", "S 1.55 4.55 -1.58", "W -1.76 -2.60 0.00", "S -0.01 -3.35 1.51", "S -0.01 -3.35 -1.51", "W 1.73 -2.59 0.00", "S 3.15 -3.60 1.57", "S 3.15 -3.60 -1.57", "S -3.16 -3.61 1.58", "S -3.16 -3.61 -1.58", "S -4.70 -0.94 1.58", "S -4.70 -0.94 -1.58", "W -3.11 -0.24 0.00"], "landing_from_above": ["Re 0.00 0.00 0.00", "W 2.92 -0.09 0.00", "S 4.60 -0.88 1.55", "S 4.60 -0.88 -1.55", "S -2.97 1.72 1.55", "S -2.97 1.72 -1.55", "W -1.38 2.57 0.00", "S -1.54 4.42 1.55", "S -1.54 4.42 -1.55", "W 1.38 2.57 0.00", "S 2.97 1.72 1.55", "S 2.97 1.72 -1.55", "S 1.54 4.42 1.55", "S 1.54 4.42 -1.55", "W -1.53 -2.48 0.00", "S 0.00 -3.43 1.55", "S 0.00 -3.43 -1.55", "W 1.53 -2.48 0.00", "S 3.06 -3.54 1.55", "S 3.06 -3.54 -1.55", "S -3.06 -3.54 1.55", "S -3.06 -3.54 -1.55", "S -4.60 -0.88 1.55", "S -4.60 -0.88 -1.55", "W -2.92 -0.09 0.00"]}, "run_times": ["relaxation with r²SCAN+rVV10 in our DFT code (3 atoms): 5 s on 8 vCPUs (AMD EPYC).", "starting structures, relaxed by the learned potential PET-MAD-S 1.6 (74 atoms): 61 s on 4 vCPUs (AMD EPYC).", "r²SCAN+rVV10 relaxations in our DFT code, with searches for lower electronic states, 25 runs (74 to 75 atoms): 188 to 836 s each on 16 vCPUs (AMD EPYC, AMD EPYC 9755, Intel Xeon).", "a search for resting places and paths, by the learned potential PET-MAD-S 1.6 (75 atoms): 234 s on 8 vCPUs (Intel Xeon).", "single points in our DFT code, with searches for lower electronic states, by r²SCAN+rVV10, rev-vdW-DF2, RPBE, 3 runs (1 to 75 atoms): 47 to 1,569 s each on 16 vCPUs (AMD EPYC, AMD EPYC 9755).", "HSE06+rVV10 single point in our DFT code, started from r²SCAN+rVV10's, with searches for lower electronic states (75 atoms): 34 s on one H100.", "HSE06+rVV10 single point in our DFT code, started from r²SCAN+rVV10's, with searches for lower electronic states, 2 runs (1 to 74 atoms): 14 to 76 s each on one H200.", "r²SCAN+rVV10 relaxation of the solid metal in our DFT code (2 atoms): 32 s on 8 vCPUs (AMD EPYC)."]}